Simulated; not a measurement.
{"formula": "LiCoF4", "space_group": "P2_1/c", "property": "effective masses", "method": {"name": "r²SCAN+U without spin–orbit coupling or phonons, as the bare bands' conductivity masses, averaged over each edge's carriers at 300 K", "program": "The DFT code and BoltzTraP2 26.3.1"}, "notes": ["A carrier's mass is the harmonic mean over directions.", "The distance to the next band is the least at one k-point, among the states within 0.1 eV of the edge.", "The moments are held in their order, which a real crystal may have lost at 300 K. Another order, even of nearly the same energy, can halve or double a heavy mass.", "Values are capped at 50 mₑ. A heavier mass is only rough, and the interpolation's noise can make it far too light.", "These masses can depend strongly on the U, and with the same U two codes differed by a quarter in one of our tests. Real carriers in such a crystal may hop as small polarons, which are left out.", "The remaining notes are on the crystal's structure and ground state.", "In our tests on five chlorides and bromides, the gap in r²SCAN with a U was up to 1.5 eV too narrow. We have tested no fluoride, whose gap may be several eV too narrow.", "r²SCAN+U can choose the wrong magnetic order, or give one to a crystal that really has none."], "caution": "Some of these results are doubtful; see the notes after them.", "values": {"electron_mass_mₑ": "over 50", "electron_masses_by_direction_mₑ": {"at 9° from the normal to the bc plane": "over 50", "along b": "over 50", "at 9° from c": "over 50"}, "electron_density_of_states_mass_mₑ": "over 50", "distance_to_the_next_conduction_band_of_its_spin_eV": 0.0, "hole_mass_mₑ": 30, "hole_masses_by_direction_mₑ": {"along c": 16, "along b": 32, "normal to the bc plane": "over 50"}, "hole_density_of_states_mass_mₑ": 32, "effective_density_of_valence_states_at_300_K_per_cm3": 4.5e+21, "distance_to_the_next_valence_band_of_its_spin_eV": 0.0}, "structure": {"cell": {"a": 5.431, "b": 4.653, "c": 5.567, "beta": 114.67}, "sites": [["Li", "2a", 0, 0, 0], ["Co", "2d", 0.5, 0, 0.5], ["F", "4e", 0.1739, 0.1853, 0.3678], ["F", "4e", 0.3541, 0.7078, 0.6607]], "relaxed_in": "r²SCAN+U (U = 2.3 eV on Co)", "starting_structure": "a measured one from the Crystallography Open Database"}, "ground_state": {"method": "r²SCAN+U", "program": "dft", "energy_above_hull_meV_per_atom": 0, "magnetic_order": "antiferromagnetic"}, "notes_on_the_results": {"notes": ["Electrons: 73 mₑ at 9° from the normal to the bc plane, 120 along b and 270 at 9° from c, with a harmonic mean of 120. Their density-of-states mass, with all bands and valleys, is 54 mₑ. At the edge's own wavevector, the next band of its spin lies 0.01 eV higher. Among the states within 0.1 eV of the edge, that vertical distance falls to zero.", "Holes: 15.6 mₑ along c, 32.0 along b and 180 normal to the bc plane, with a harmonic mean of 29.7. Their density-of-states mass, with all bands and valleys, is 31.8 mₑ. At the edge's own wavevector, the next band of its spin lies 0.05 eV lower. Among the states within 0.1 eV of the edge, that vertical distance falls to zero.", "The magnetic cell is twice as large as the crystal's primitive cell. That folds the bands, so the next band can be the same one, brought from another wavevector."], "on_the_method": {"known_error": "We have no test on magnets or on bands as narrow as its electrons' and holes', whose masses depend strongly on the functional and the U, and whose real carriers often hop as small polarons."}}, "run_times": {"this_property": ["r²SCAN+U single point with band energies, 5 runs (24 atoms, 150 k-points, spin-polarised): from 19 s (bands at 2 k-points) to 49 s (bands at 320 k-points) on 16 vCPUs (AMD EPYC), summing to 2.9 min.", "BoltzTraP2, band interpolation and Boltzmann transport (24 atoms, 20 bands, 218 irreducible k-points): 7 s on 4 vCPUs (Intel Xeon).", "Together these used 46 vCPU-minutes."]}}